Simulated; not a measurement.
{"formula": "Ga2S3", "space_group": "Cc", "property": "point defect", "of": {"defect": "Zn on Ga's site", "site": ["Ga", "4a", 0.159, 0.4024, 0.4902]}, "method": {"name": "HSE06 supercell at one k-point, with the atoms held where r²SCAN left them after a search in PBEsol, and corrected for its size", "program": "VASP 6.6.1, with our DFT code for the band gap and the permittivities, and pydefect 0.10.1 for the correction", "known_error": "Only two deep acceptors' levels were checked, which were 0.06 and 0.13 eV deeper than measured; it binds localised holes less deeply than our study in r²SCAN, by up to 2 eV in the widest gaps."}, "notes": ["Only the nearest neighbours are listed, so longer bonds may be left out.", "The remaining notes are on the crystal's structure and ground state.", "The gap in r²SCAN is typically 20 to 30% too narrow, by our tests."], "caution": "Some of these results are doubtful; see the notes after them.", "values": {"host_band_gap_eV": 2.94, "stable_charges": [0, -1], "further_charges_may_be_stable": true, "transition_levels": [{"charges": "0/-1", "above_valence_band_eV": 0.61, "below_conduction_band_eV": 2.34}]}, "structure": {"cell": {"a": 11.254, "b": 6.459, "c": 7.059, "beta": 121.07}, "sites": [["Ga", "4a", 0, 0.0663, 0], ["Ga", "4a", 0.159, 0.4024, 0.4902], ["S", "4a", 0.0304, 0.4128, 0.1076], ["S", "4a", 0.202, 0.0894, 0.6343], ["S", "4a", 0.3631, 0.4129, 0.117]], "relaxed_in": "r²SCAN", "starting_structure": "a measured one from the Crystallography Open Database"}, "ground_state": {"method": "r²SCAN", "program": "our DFT code", "energy_above_hull_meV_per_atom": 0, "magnetic_order": "none"}, "notes_on_the_results": {"notes": ["Charges from +1 to −1 were calculated, in a supercell of 50 atoms whose images lie 9.7 Å apart. There, at one mean-value k-point, away from Γ, VASP relaxed eight defect structures with PBEsol, and then, with r²SCAN, the best at each charge that the defect held. A relaxation stops, often at its first step in the second functional, once it is predicted to gain under 4 meV more in the first or 8 meV in the second, and that gain is counted. One that runs out of steps may have up to 50 meV left. The size correction (after Kumagai and Oba) uses a static permittivity of 7.8 to 11.7 by axis. Of two sites it is on the one that is lowest at a charge of −1, by 0.01 eV in PBEsol. Its other charges were started only there, and on another site its levels may differ.", "VASP then ran HSE06 on three of the defect's structures and on the perfect cell, with the atoms held. Those are the states that were stable in r²SCAN or might become so, and the hybrid hasn't tested any other charge. The valence-band top is the perfect cell's highest level, moved by r²SCAN's step from its k-point to the true top, and the gap of 2.9 eV is HSE06's by our DFT code.", "As the Fermi level rises through the gap, the defect's charge goes from 0 to −1. (0/−1) lies 0.61 eV above the valence-band top and 2.34 eV below the conduction-band bottom. No positive state was found to be stable in the gap (but no starting structure put a second hole into the first one's distortion).", "Counting from the valence-band top, the study from r²SCAN's energies, in the same gap, has (0/−1) at 0.86 eV. That study's energy at a charge of 0 isn't plain r²SCAN's, whose self-interaction tends to spread a carrier. The trapped hole's energy is taken from its orbital, as calculated in the same structure without that carrier.", "At a charge of −1, it has 4 S at 2.24 to 2.38 Å, where Ga had 4 S at 2.20 to 2.33 Å. At a charge of 0, with one unpaired electron and 63% of the atoms' spin on one S, it has 4 S at 2.32 to 2.35 Å, where Ga had 4 S at 2.20 to 2.33 Å.", "With self-interaction taken out, the study in r²SCAN traps a hole 0.86 eV from the valence-band top, at a charge of 0. Methods can differ by half an eV or more on such a carrier, even on one structure.", "HSE06 often makes so wide a gap too narrow, by a few tenths of an eV or, in the widest, by over 2 eV, so levels may lie further from one edge or both than is given, and one just inside the true gap may be missed."]}, "run_times": {"this_property": ["Our DFT code, r²SCAN single point (10 atoms, 48 k-points): 10 s on 4 vCPUs (AMD EPYC).", "Our DFT code, HSE06 single point with band energies (10 atoms, 48 k-points, bands at 3 k-points): 65 s on 16 vCPUs (AMD EPYC).", "Our DFT code, r²SCAN single point with band energies (10 atoms, 100 k-points, bands at 4 k-points): 10 s on 4 vCPUs (AMD EPYC).", "Our DFT code, r²SCAN DFPT Γ-point phonons, permittivity and Born charges with their ground state (10 atoms, 72 k-points, further k-points of its own for the field's response): 42 s on 16 vCPUs (AMD EPYC).", "pydefect, finite-size charge corrections, 13 runs: 2 to 4 s each on 4 vCPUs, summing to 35 s.", "Its runs, timed or not, include those on the perfect crystal, and the semilocal search for the defect's structures."]}}